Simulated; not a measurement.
{"formula": "ErHBrCl", "space_group": "P-3m1", "property": "effective masses", "method": {"name": "r²SCAN+rVV10 without spin–orbit coupling or phonons, as the bare bands' conductivity masses, averaged over each edge's carriers at 300 K", "program": "Our DFT code and BoltzTraP2 26.3.1", "known_error": "We have no test with 4f electrons in the core, and in our tests against HSE06 with spin–orbit coupling, r²SCAN's mean masses were 8% off for the electrons of 12 semiconductors and 13% off for the holes of nine, which were mostly too light."}, "notes": ["A carrier's mass is the harmonic mean over directions.", "The distance to the next band is the least at one k-point, among the states within 0.1 eV of the edge.", "Real 4f levels, which are left out, can lie within the gap, and then take the place of a band edge.", "Coordinates of k are in the reciprocal axes of the conventional cell.", "The remaining notes are on the crystal's structure and ground state.", "Er is calculated as trivalent, with its 4f electrons held in the core, so their moment and levels are left out. Its PAW file is pslibrary's, regenerated with an added f projector that was set by agreement with VASP.", "The gap in r²SCAN+rVV10 is usually too narrow, but the 4f levels that are left out, above all Pr's and Tb's, can really lie inside a wide gap, and make the real one narrower still."], "values": {"electron_mass_mₑ": 1.4, "electron_masses_by_direction_mₑ": {"in the ab plane": 1.4, "along c": 1.3}, "electron_density_of_states_mass_mₑ": 4.4, "effective_density_of_conduction_states_at_300_K_per_cm3": 2.3e+20, "conduction_bottom_at": "near k = (0, 0.15, 0.03)", "distance_to_the_next_conduction_band_eV": 0.03, "hole_mass_mₑ": 1.6, "hole_masses_by_direction_mₑ": {"in the ab plane": 1.9, "along c": 1.3}, "hole_density_of_states_mass_mₑ": 2.3, "effective_density_of_valence_states_at_300_K_per_cm3": 8.7e+19, "valence_top_at": "Γ", "distance_to_the_next_valence_band_eV": 0.23}, "structure": {"cell": {"a": 3.714, "c": 13.439}, "sites": [["Er", "2c", 0, 0, 0.238], ["H", "2d", "1/3", "2/3", 0.2395], ["Br", "2d", "1/3", "2/3", 0.6193], ["Cl", "2d", "1/3", "2/3", 0.8896]], "relaxed_in": "r²SCAN+rVV10", "starting_structure": "a calculated one from the Open Quantum Materials Database"}, "ground_state": {"method": "r²SCAN+rVV10", "program": "our DFT code", "energy_above_hull_meV_per_atom": 2, "magnetic_order_without_4f_moments": "none"}, "notes_on_the_results": {"notes": ["The conduction band comes within 0.02 eV of its bottom at Γ too."]}, "run_times": {"this_property": ["Our DFT code, r²SCAN+rVV10 single point with band energies, 2 runs (8 atoms, 72 k-points): 9 s (bands at 2 k-points) and 10 s (bands at 42 k-points) on 4 vCPUs (Intel Xeon).", "Our DFT code, r²SCAN+rVV10 single point with band energies, 4 runs (8 atoms, 72 k-points): from 5 s (bands at 136 k-points) to 10 s (bands at 320 k-points) on 16 vCPUs (Intel Xeon), summing to 31 s.", "BoltzTraP2, band interpolation and Boltzmann transport (8 atoms, 8 bands, 392 irreducible k-points): 6 s on 4 vCPUs (AMD EPYC).", "Together these used 9.9 vCPU-minutes."]}}